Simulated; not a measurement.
{"formula": "La2Sc2CBi2", "space_group": "I4/mmm", "property": "a calculation that gave no result", "of": {"calculation": "magnetocrystalline anisotropy", "settings": {"functional": "r2SCAN", "self-consistent": false}}, "method": {"name": "magnetocrystalline anisotropy, for the crystal as relaxed in r²SCAN+rVV10", "program": "dft"}, "caution": "The crystal's structure or ground state is in some doubt; see the notes after the results.", "structure": {"cell": {"a": 4.63, "c": 16.652}, "sites": [["La", "4e", 0, 0, 0.1616], ["Sc", "4c", 0, 0.5, 0], ["C", "2a", 0, 0, 0], ["Bi", "4e", 0, 0, 0.3699]], "relaxed_in": "r²SCAN+rVV10", "starting_structure": "a calculated one from the Alexandria database"}, "ground_state": {"method": "r²SCAN+rVV10", "program": "dft", "energy_above_hull_meV_per_atom": 0, "magnetic_order": "ferromagnetic", "kind_of_order_is_decided_in_this_method": false}, "notes_on_the_results": {"notes": ["The anisotropy is not settled, since the spins' response to spin–orbit coupling could not be solved.", "The remaining notes are on the crystal's structure and ground state.", "The magnetic order is undecided, since a rougher run with opposed spins, which are slight within the atomic spheres, ended near or below parallel spins and wasn't followed up. DFT often gives a metal weak moments that the real one lacks, so this one's may not be real."]}, "run_times": {"this_calculation": ["r²SCAN single point with force-theorem magnetic anisotropy, stopped by an error (7 atoms, 243 k-points, spin-polarised): 17 s on 16 vCPUs (AMD EPYC)."]}}